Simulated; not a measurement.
{"formula": "K2SnF8", "space_group": "C2/m", "property": "orbital make-up of the electronic states", "method": {"name": "r²SCAN, with Löwdin's projections of the states", "program": "our DFT code", "known_error": "In our tests on 61 crystals, our DFT code and VASP agreed within 0.05 eV on a centre and 1 point on a share nine times in ten, but another choice of orbitals often changes a share by 10 to 60% of itself, and typically moves a centre by 0.1 eV, or by 0.3 for an early metal's d and 0.7 for a metal's p."}, "notes": ["Our DFT code projects the states on free atoms' orbitals, made orthogonal by Löwdin's method, and our own script averages over energy, so counts and shares are approximate.", "A shell's centre is the mean energy of the middle 80% of its filled states, over all its element's atoms, and its marks are the means around their 10% and 90% points. Its count includes its share of the bonds, so a formally empty shell has one too.", "What a shell has below the lowest energy that is counted, as in the 2s bands of N, O and F, is left out, so its count can be short.", "Energies are from the valence-band top, and states are counted down to −12 eV, or −17 for K 3p and Sn 5s. A shell may have gaps between its marks, so its centre is a mean and needn't be a level. Weight in a distant band can pull a mark far out, and the centre too.", "The shares of the highest filled and the lowest empty state are means over any states that are degenerate with them. Those within 0.3 eV can differ, since a flatter band nearby can outweigh that state.", "The rest of the states lies in shells that aren't named, such as most elements' outer s, or in no orbital, as between the atoms. Most metals' empty p shells aren't projected on, so their neighbours' counts and shares take in part of that weight.", "These states are calculated without spin–orbit coupling, which would split Sn 5p.", "The remaining notes are on the crystal's structure and ground state.", "The gap of a halide in r²SCAN is typically 25 to 35% too narrow, by our tests."], "caution": "The crystal's structure or ground state is in some doubt; see the notes after the results.", "structure": {"cell": {"a": 12.282, "b": 6.039, "c": 6.638, "beta": 129.39}, "sites": [["K", "4i", 0.248, 0, 0.7369], ["Sn", "2a", 0, 0, 0], ["F", "4i", 0.1694, 0, 0.0233], ["F", "4i", 0.4274, 0, 0.3919], ["F", "8j", 0.0878, 0.2276, 0.2737]], "relaxed_in": "r²SCAN", "starting_structure": "a calculated one from the Alexandria database"}, "values": {"filled_shells": {"K 3p": {"electrons_per_atom": 6.0, "centre_eV": -9.03, "lower_mark_eV": -9.1, "upper_mark_eV": -9.0}, "Sn 5s": {"electrons_per_atom": 0.5, "centre_eV": -4.73, "lower_mark_eV": -4.8, "upper_mark_eV": -4.6}, "Sn 5p": {"electrons_per_atom": 0.7, "centre_eV": -2.45, "lower_mark_eV": -2.5, "upper_mark_eV": -1.8}, "F 2p": {"electrons_per_atom": 5.5, "centre_eV": -1.26, "lower_mark_eV": -4.5, "upper_mark_eV": -0.2}}, "shares_within_0.3_eV_of_the_valence_band_top_percent": {"F 2p": 99, "the rest": 1}, "shares_within_0.3_eV_of_the_conduction_band_bottom_percent": {"F 2p": 94, "the rest": 6}, "shares_of_the_highest_filled_state_percent": {"F 2p": 100}, "shares_of_the_lowest_empty_state_percent": {"F 2p": 93, "the rest": 7}}, "ground_state": {"method": "r²SCAN", "program": "our DFT code", "energy_above_hull_meV_per_atom": 22, "magnetic_order": "none"}, "notes_on_the_results": {"notes": ["The highest energy at which K 3p holds most of the states is −8.97 eV, and the next band begins 2.50 eV above that.", "The remaining notes are on the crystal's structure and ground state.", "The crystal's relaxation moved far from the starting structure."]}, "run_times": {"this_property": ["Our DFT code, r²SCAN single point with density of states (11 atoms, 180 k-points, 1,440-point k-mesh for the density of states): 14 s on 16 vCPUs (AMD EPYC)."]}}